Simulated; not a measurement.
{"material": "amorphous InGaZnO₄", "defect": "Ir in place of In", "method": "These results are calculated by density functional theory, in the hybrid HSE06 unless a key names another functional. The film is modelled by 6 periodic cells, with no surface, which were chosen from 8 for a low energy and a wide gap. First the learned potential PET-MAD-S 1.6 quenched them from the melt at about 60 K/ps, with springs to keep hot anions from pairing. r²SCAN then aged each by keeping whichever of over 100 local disturbances lowered it, and r²SCAN+rVV10 relaxed it to zero stress. Plain r²SCAN then relaxed its atoms once more. Each site is a random In atom of a cell. The film only relaxes about the defect, and isn't melted or annealed with it, so an impurity that was there during growth may be bonded otherwise. Our plane-wave PAW DFT code relaxed each charge at fixed volume and spin, first in r²SCAN (500 eV) from distorted starts and from the neighbouring charges' structures, and then in HSE06 (450 eV) from the best of those, at the k-point (¼, ¼, ¼), with Γ too for the band edges. Spin–orbit coupling and zero-point motion are left out. Charged cells have Kumagai and Oba's correction, and vertical levels that of Gake et al., both in our own code, with the film's dielectric constants from perturbation theory in r²SCAN, at Γ in one to three of its cells.", "known_error": "In our tests, mostly on vacancies, H and main-group guests in oxides and nitrides, a site's thermodynamic level in HSE06 moved by 0.05 eV in VASP at the same structures (root mean square), by 0.2 in a cell four times as large, and by 0.2 with 60% more starts, which moved a mean of six sites by 0.1. Most hardly moved, and a few by 1 eV or more. Those starts moved HSE06's vertical levels by 0.4 eV, and formation energies in both HSE06 and r²SCAN by 0.2, apart from two sites in Si₃N₄. Where we compared them, HSE06's gaps of such cells lay from about 1.5 eV under measured ones (SiO₂ and AlN) to about 1 over (Nb₂O₅), so whether a level near an edge is in a real film's gap isn't settled.", "check_against_measurements": "In HSE06, eleven vertical levels in amorphous oxides were 0.9 eV from measured absorption, photoemission and detrapping energies (root mean square), which misses our bar of 0.6, though an absorption also has the attraction that these leave out. The error in a change was 1.2 eV, against 2.1 for predicting none. HSE06's thermodynamic levels in two silicate glasses failed against redox potentials in melts: under 80% of pairs were in order, and changes were worse than predicting none. A melt compensates each charge and these cells don't, and the errors follow the defect's charge, by about 1 eV for each unit.", "definitions": "A level is the Fermi level at which two relaxed charges are equal in energy, whatever barrier lies between them. A vertical level keeps the atoms of its first charge, and has no attraction between electron and hole. Each method's edges are its own highest filled and lowest empty levels of the same cell with nothing added. They can be tail states, and they and the film's own traps can lie on the miscoordinated atoms that a fast quench leaves. U is the level at which a charge gains an electron less that at which it loses one. It is given only at sites where every carrier is on or beside the defect, and the spin on the Ir changes in both steps with no bond between anions made or broken, so its mean needn't be the difference of the mean levels. A carrier counts as spread if under about half of it lies in a sphere of 15 atoms' volume. So small a cell can't hold a shallow, hydrogen-like state. A state with no unpaired electron is spin-restricted. Each method has its own state of each charge, which is the lowest that it found, except that one with a spread carrier has to be 0.7 eV lower to count, and one with a carrier trapped elsewhere 0.5 eV. Charges that weren't tried can be lower, as the film itself can trap further carriers. A bond is any contact within 0.45 Å of the covalent radii's sum that no third atom bridges at over 80°. Formation energies have the Fermi level at the method's own valence edge, and exchange atoms with fcc Ir and tetragonal In. They leave out what the glass itself gained, where undoing the defect shows a gain. If the Ir held all the change, its formal valence would be the charge plus 3. An atom's spin or share is that in its Voronoi cell.", "charges_tried": ["+2", "+1", "0", "−1", "−2"], "site": "6 of 6", "place_angstrom": [6.89, 8.58, 10.39], "bonds_of_the_In_that_was_there_in_r2scan": "O at 2.09, O at 2.09, O at 2.14, O at 2.20, O at 2.25, O at 2.27 Å", "the_host_cells_atoms_by_number_of_bonds_in_r2scan": {"Ga": {"4": 10, "5": 4, "6": 1}, "In": {"5": 8, "6": 7}, "O": {"3": 29, "4": 31}, "Zn": {"3": 1, "4": 10, "5": 4}}, "structure_before_relaxing_made_from_the_r2scan_host": {"lattice_angstrom": [[10.852, 0.009, 0.116], [0.005, 11.096, 0.023], [0.115, 0.02, 10.898]], "positions_angstrom": {"Ga1": [1.98, 8.16, 0.97], "Ga2": [5.51, 4.21, 3.62], "Ga3": [10.78, 1.68, 2.45], "Ga4": [3.16, 4.22, 8.77], "Ga5": [2.85, 0.72, 4.8], "Ga6": [7.01, 8.14, 6.9], "Ga7": [9.15, 3.21, 10.74], "Ga8": [-0.01, 5.17, 2.72], "Ga9": [3.76, 7.09, 9.47], "Ga10": [5.55, 5.18, 7.57], "Ga11": [4.86, 7.73, 2.02], "Ga12": [4.9, 6.99, 5.09], "Ga13": [1.64, 10.48, 9.37], "Ga14": [3.97, 1.52, 7.95], "Ga15": [0.06, 2.41, 5.04], "In16": [0.74, 5.44, 10.12], "In17": [9.33, 0.13, 10.84], "In18": [3.83, 9.48, 6.91], "In19": [1.81, 6.89, 6.87], "In20": [9.7, 8.4, 8.48], "In21": [9.42, 7.43, 0.89], "In22": [0.25, 2.29, 8.01], "In23": [10.63, 9.72, 3.07], "In24": [7.03, 9.74, 2.78], "In25": [8.84, 0.07, 5.67], "In26": [7.78, 1.88, 2.81], "In27": [2.65, 11.22, 1.82], "In28": [6.36, 1.34, 10.68], "In29": [6.59, 5.05, 0.94], "O30": [7.24, 0.03, 4.24], "O31": [2.4, 2.44, 8.46], "O32": [6.36, 2.83, 1.26], "O33": [9.89, 6.07, 4.13], "O34": [5.69, 9.21, 1.35], "O35": [6.45, 10.56, 9.72], "O36": [4.61, 5.48, 9.2], "O37": [4.25, 0.77, 0.54], "O38": [7.52, 0.29, 1.38], "O39": [4.84, 8.38, 10.06], "O40": [3.23, 7.75, 5.34], "O41": [2.32, 6.85, 10.66], "O42": [8.4, 1.73, 9.76], "O43": [2.53, 4.11, 10.57], "O44": [-0.14, 0.96, 6.41], "O45": [4.26, 1.05, 6.19], "O46": [8.71, 8.5, 2.8], "O47": [10.74, 3.49, 9.83], "O48": [7.59, 7.55, 8.59], "O49": [2.96, 8.03, 8.11], "O50": [9.97, 6.67, 9.68], "O51": [7.92, 4.44, 10.33], "O52": [2.38, 10.36, 5.8], "O53": [7.41, 1.24, 6.77], "O54": [4.79, 6.08, 1.21], "O55": [9.07, 9.21, 10.45], "O56": [1.63, 5.49, 5.31], "O57": [1.62, 2.02, 1.53], "O58": [10.26, 9.62, 5.09], "O59": [10.41, 0.04, 1.59], "O60": [4.02, 0.57, 3.37], "O61": [1.85, 5.41, 2.53], "O62": [0.33, 8.14, 1.71], "O63": [2.05, 2.44, 4.96], "O64": [2.31, 9.88, 11.06], "O65": [9.35, 2.55, 1.52], "O66": [4.03, 3.65, 2.54], "O67": [5.84, 9.59, 6.77], "O68": [3.09, 8.12, 2.42], "O69": [3.36, 10.88, 8.65], "O70": [6.24, 2.58, 4.07], "O71": [5.53, 6.85, 6.8], "O72": [7.85, 7.39, 5.49], "O73": [10.42, 3.55, 6.54], "O74": [10.58, 7.14, 6.85], "O75": [5.79, 7.75, 3.66], "O76": [4.19, 3.95, 7.16], "O77": [1.3, 11.23, 3.43], "O78": [8.48, 9.68, 7.24], "O79": [10.24, 5.44, 1.14], "O80": [9.61, 1.44, 4.08], "O81": [7.25, 4.56, 7.67], "O82": [7.41, 6.98, 0.69], "O83": [0.5, 0.83, 9.68], "O84": [4.46, 5.23, 4.71], "O85": [0.61, 9.52, 8.22], "O86": [7.01, 5.08, 3.0], "O87": [1.76, 5.32, 8.25], "O88": [5.48, 2.07, 8.86], "O89": [0.21, 3.41, 3.37], "Zn90": [6.93, 10.81, 7.91], "Zn91": [4.45, 10.25, 10.31], "Zn92": [3.23, 5.01, 1.14], "Zn93": [7.74, 6.73, 3.68], "Zn94": [10.51, 5.32, 5.87], "Zn95": [1.59, 2.38, 10.54], "Zn96": [7.19, 2.69, 8.01], "Zn97": [9.67, 7.8, 5.23], "Zn98": [2.2, 3.36, 3.05], "Zn99": [2.99, 4.13, 5.66], "Zn100": [5.96, 1.13, 5.34], "Zn101": [0.63, 10.22, 6.4], "Zn102": [4.82, 1.91, 2.2], "Zn103": [8.26, 5.74, 8.96], "Zn104": [2.43, 6.71, 3.83], "Ir105": [6.89, 8.58, 10.39]}}, "gap_in_hse06_ev": 2.77, "gap_in_r2scan_ev": 1.54, "levels": [{"charges": "+2/+1", "above_valence_edge_in_hse06_ev": 1.19, "below_conduction_edge_in_hse06_ev": 1.58, "above_valence_edge_in_r2scan_ev": 0.53}, {"charges": "+1/0", "above_valence_edge_in_hse06_ev": 2.25, "below_conduction_edge_in_hse06_ev": 0.51, "above_valence_edge_in_r2scan_ev": 1.49}, {"charges": "0/−1", "above_valence_edge_in_hse06_ev": 4.02, "below_conduction_edge_in_hse06_ev": -1.25, "above_valence_edge_in_r2scan_ev": 2.94, "notes_on_hse06": ["Here it lies above the conduction edge, so charge −1 is at best metastable."]}, {"charges": "−1/−2", "above_valence_edge_in_hse06_ev": 3.42, "below_conduction_edge_in_hse06_ev": -0.65, "above_valence_edge_in_r2scan_ev": 2.45, "notes_on_hse06": ["Here it lies above the conduction edge, so charge −2 is at best metastable."]}, {"charges": "0/−2", "above_valence_edge_in_hse06_ev": 3.72, "below_conduction_edge_in_hse06_ev": -0.95, "above_valence_edge_in_r2scan_ev": 2.69, "notes_on_hse06": ["Here it lies above the conduction edge, so charge −2 is at best metastable."]}], "vertical_levels": [{"from_charge": "+2", "to_charge": "+1", "above_valence_edge_in_hse06_ev": 2.05, "below_conduction_edge_in_hse06_ev": 0.72}, {"from_charge": "+1", "to_charge": "+2", "above_valence_edge_in_hse06_ev": 0.37, "below_conduction_edge_in_hse06_ev": 2.39}, {"from_charge": "+1", "to_charge": "0", "above_valence_edge_in_hse06_ev": 3.05, "below_conduction_edge_in_hse06_ev": -0.28, "notes_on_hse06": ["Here it lies within the conduction band."]}, {"from_charge": "0", "to_charge": "+1", "above_valence_edge_in_hse06_ev": 1.44, "below_conduction_edge_in_hse06_ev": 1.33}, {"from_charge": "−1", "to_charge": "0", "above_valence_edge_in_hse06_ev": 2.01, "below_conduction_edge_in_hse06_ev": 0.76}, {"from_charge": "−2", "to_charge": "−1", "above_valence_edge_in_hse06_ev": 2.41, "below_conduction_edge_in_hse06_ev": 0.36}], "u_by_charge_in_hse06_ev": {"+1": 1.06, "0": 1.76, "−1": -0.6}, "states_in_hse06": [{"charge": "+2", "unpaired_electrons": 2, "carriers": "on or beside the defect", "lowest_of_the_charges_tried_at_fermi_levels": "below 1.19 eV", "formation_energy_in_r2scan_ev": 1.3, "correction_included_in_hse06_ev": 0.64, "bonds_of_the_added_Ir": "O at 1.84, O at 1.92, O at 1.95, O at 1.98, O at 2.04, O at 2.07 Å", "atoms_with_most_spin": [{"atom": "Ir105", "spin": 1.18}, {"atom": "O82", "spin": 0.36, "from_the_added_atom_angstrom": 1.8, "bonds": "Ir at 1.84, In at 2.22, In at 2.30 Å"}, {"atom": "O35", "spin": 0.2, "from_the_added_atom_angstrom": 1.9, "bonds": "Ir at 1.92, Zn at 1.94, In at 2.26, Zn at 2.27 Å"}], "other_minima": [{"uncorrected_energy_over_this_in_hse06_ev": 0.51, "unpaired_electrons": 0}], "unpaired_electrons_tried_in_either_method": [0, 2, 4], "starts": {"HSE06": 2, "r²SCAN": 17}, "largest_force_ev_per_angstrom": 0.023, "relaxed_positions_of_atoms_that_moved_over_0.15_angstrom": {"In27": [2.77, 11.01, 1.89], "In29": [6.41, 4.99, 0.9], "O34": [5.99, 9.11, 1.21], "O35": [6.52, 10.36, 9.69], "O37": [4.33, 0.62, 0.56], "O46": [8.67, 8.31, 2.71], "O48": [7.54, 7.69, 8.66], "O51": [7.97, 4.53, 10.47], "O55": [8.86, 9.2, 10.46], "O56": [1.64, 5.38, 5.52], "O57": [1.67, 1.87, 1.51], "O59": [10.29, -0.05, 1.63], "O61": [1.83, 5.59, 2.57], "O64": [2.27, 9.92, 10.9], "O68": [3.21, 8.72, 2.14], "O75": [5.71, 7.88, 3.65], "O82": [7.3, 7.02, 0.3], "O86": [6.92, 5.17, 2.92], "O88": [5.56, 1.83, 8.83], "Zn91": [4.31, 10.23, 10.23], "Zn98": [2.22, 3.2, 3.0], "Zn104": [2.46, 6.44, 4.09]}}, {"charge": "+1", "unpaired_electrons": 1, "carriers": "on or beside the defect", "lowest_of_the_charges_tried_at_fermi_levels": "above 1.19 eV and below 2.25 eV", "formation_energy_in_r2scan_ev": 1.82, "correction_included_in_hse06_ev": 0.18, "bonds_of_the_added_Ir": "O at 1.95, O at 1.98, O at 1.98, O at 2.01, O at 2.04, O at 2.10 Å", "atoms_with_most_spin": [{"atom": "Ir105", "spin": 0.69}, {"atom": "O82", "spin": 0.1, "from_the_added_atom_angstrom": 1.9, "bonds": "Ir at 1.95, In at 2.12, In at 2.17 Å"}], "unpaired_electrons_tried_in_either_method": [1, 3, 5], "starts": {"HSE06": 1, "r²SCAN": 11}, "largest_force_ev_per_angstrom": 0.031, "relaxed_positions_of_atoms_that_moved_over_0.15_angstrom": {"Ga11": [4.85, 7.87, 1.93], "In27": [2.76, 10.99, 1.88], "O34": [6.04, 9.11, 1.22], "O35": [6.4, 10.41, 9.69], "O39": [4.91, 8.34, 10.21], "O46": [8.7, 8.36, 2.75], "O48": [7.54, 7.69, 8.65], "O55": [8.92, 9.17, 10.45], "O56": [1.64, 5.38, 5.5], "O57": [1.65, 1.87, 1.52], "O61": [1.83, 5.56, 2.56], "O64": [2.26, 9.92, 10.9], "O68": [3.21, 8.71, 2.13], "O75": [5.71, 7.88, 3.61], "O82": [7.37, 6.95, 0.34], "Zn98": [2.2, 3.21, 3.0], "Zn103": [8.22, 5.81, 9.09], "Zn104": [2.47, 6.43, 4.06]}}, {"charge": "0", "unpaired_electrons": 0, "carriers": "on or beside the defect", "lowest_of_the_charges_tried_at_fermi_levels": "above 2.25 eV", "formation_energy_in_r2scan_ev": 3.31, "bonds_of_the_added_Ir": "O at 2.02, O at 2.03, O at 2.03, O at 2.07, O at 2.10, O at 2.11 Å", "unpaired_electrons_tried_in_either_method": [0, 2, 4], "starts": {"HSE06": 2, "r²SCAN": 15}, "largest_force_ev_per_angstrom": 0.032, "relaxed_positions_of_atoms_that_moved_over_0.15_angstrom": {"Ga11": [4.86, 7.88, 1.89], "In27": [2.77, 10.97, 1.89], "O34": [6.0, 9.16, 1.24], "O39": [4.9, 8.35, 10.26], "O56": [1.65, 5.37, 5.5], "O64": [2.24, 9.91, 10.91], "O68": [3.2, 8.69, 2.14], "O82": [7.41, 6.86, 0.26], "Zn103": [8.16, 5.86, 9.19], "Zn104": [2.44, 6.43, 4.05]}}, {"charge": "−1", "unpaired_electrons": 1, "carriers": "on or beside the defect", "formation_energy_in_r2scan_ev": 6.25, "correction_included_in_hse06_ev": 0.05, "bonds_of_the_added_Ir": "O at 2.04, O at 2.05, O at 2.05, O at 2.13, O at 2.36, In at 3.18 Å", "atoms_with_most_spin": [{"atom": "Ir105", "spin": 0.74}], "other_minima": [{"uncorrected_energy_over_this_in_hse06_ev": 0.74, "unpaired_electrons": 3, "carriers": "some away from the defect"}], "unpaired_electrons_tried_in_either_method": [1, 3], "starts": {"HSE06": 3, "r²SCAN": 14}, "largest_force_ev_per_angstrom": 0.044, "relaxed_positions_of_atoms_that_moved_over_0.15_angstrom": {"Ga3": [10.65, 1.9, 2.43], "Ga9": [3.91, 7.11, 9.63], "In23": [10.97, 9.89, 3.04], "In24": [7.13, 9.77, 2.46], "In26": [7.65, 1.88, 2.73], "In27": [3.42, 10.55, 2.08], "O30": [7.33, 0.04, 4.03], "O33": [10.0, 6.16, 4.21], "O34": [5.21, 9.5, 1.85], "O38": [7.51, 0.34, 1.23], "O39": [4.94, 8.37, 10.41], "O46": [8.49, 8.27, 2.65], "O48": [7.71, 7.57, 8.47], "O49": [3.13, 7.99, 8.2], "O56": [1.72, 5.49, 5.43], "O57": [1.49, 2.16, 1.67], "O58": [10.33, 9.66, 4.96], "O59": [10.27, 0.17, 1.72], "O60": [4.31, 0.77, 3.51], "O62": [0.22, 8.29, 1.61], "O65": [9.2, 2.71, 1.58], "O70": [6.44, 2.7, 4.17], "O75": [5.63, 7.55, 3.65], "O77": [1.84, 10.92, 3.32], "O80": [9.79, 1.41, 4.11], "O82": [7.4, 6.86, 0.21], "O84": [4.55, 5.09, 4.86], "O89": [0.11, 3.53, 3.48], "Zn93": [7.57, 6.78, 3.65], "Zn95": [1.67, 2.28, 10.67], "Zn96": [7.09, 2.69, 7.75], "Zn100": [5.9, 1.06, 5.12], "Zn102": [4.54, 2.04, 1.97], "Zn103": [8.16, 5.83, 9.15], "Zn104": [2.31, 6.74, 3.93]}}, {"charge": "−2", "unpaired_electrons": 0, "carriers": "on or beside the defect", "formation_energy_in_r2scan_ev": 8.7, "correction_included_in_hse06_ev": 0.33, "bonds_of_the_added_Ir": "O at 2.03, O at 2.09, O at 2.11, O at 2.11, In at 2.71 Å", "other_minima": [{"uncorrected_energy_over_this_in_hse06_ev": -0.23, "unpaired_electrons": 0, "carriers": "some spread over the cell"}, {"uncorrected_energy_over_this_in_hse06_ev": 0.1, "unpaired_electrons": 0}, {"uncorrected_energy_over_this_in_hse06_ev": 0.34, "unpaired_electrons": 2, "carriers": "some away from the defect"}, {"uncorrected_energy_over_this_in_hse06_ev": 0.36, "unpaired_electrons": 2, "carriers": "some away from the defect"}], "unpaired_electrons_tried_in_either_method": [0, 2, 4], "starts": {"HSE06": 5, "r²SCAN": 18}, "largest_force_ev_per_angstrom": 0.016, "relaxed_positions_of_atoms_that_moved_over_0.15_angstrom": {"Ga3": [10.73, 1.8, 2.36], "Ga9": [3.92, 7.1, 9.68], "Ga11": [4.7, 7.93, 1.81], "In19": [1.87, 6.95, 7.01], "In24": [6.92, 9.79, 2.19], "In25": [8.72, 0.0, 5.52], "In27": [2.95, 10.95, 2.02], "In28": [6.43, 1.46, 10.56], "O30": [7.21, -0.02, 3.94], "O31": [2.49, 2.39, 8.59], "O33": [10.06, 6.07, 4.21], "O34": [4.74, 9.84, 1.77], "O37": [3.98, 1.07, 0.41], "O38": [7.53, 0.47, 1.2], "O39": [4.9, 8.33, 10.59], "O46": [8.61, 8.48, 2.65], "O48": [7.71, 7.5, 8.39], "O49": [3.18, 7.98, 8.24], "O52": [2.36, 10.47, 6.02], "O53": [7.31, 1.14, 6.62], "O56": [1.75, 5.55, 5.42], "O57": [1.65, 1.94, 1.67], "O59": [10.3, 0.12, 1.65], "O60": [4.11, 0.87, 3.52], "O62": [0.22, 8.23, 1.6], "O68": [2.9, 7.95, 2.43], "O70": [6.41, 2.7, 4.12], "O72": [7.81, 7.53, 5.33], "O75": [5.62, 7.78, 3.49], "O77": [1.54, 10.88, 3.47], "O82": [7.44, 6.88, 0.29], "O85": [0.69, 9.37, 8.19], "O86": [7.0, 5.2, 2.92], "Zn91": [4.47, 10.27, 10.47], "Zn93": [7.52, 6.99, 3.52], "Zn95": [2.43, 2.16, 10.74], "Zn96": [7.07, 2.72, 7.64], "Zn100": [5.85, 1.04, 5.06], "Zn102": [4.69, 2.06, 2.05], "Zn103": [8.17, 5.81, 9.13], "Ir105": [6.95, 8.74, 10.6]}}]}